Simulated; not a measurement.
{"title": "Ga dissolved in TiSi", "series": ["Ga in silicides, between the sites", "Ga in silicides, on a metal's site", "Ga in silicides, on a non-metal's site", "Guests in TiSi, between the sites", "Guests in TiSi, on the Si site", "Guests in TiSi, on the Ti site"], "method": "Plane-wave PAW DFT in our DFT code, in a neutral periodic cell of the ideal crystal, of fixed size, at 0 K, with no zero-point energy or spin–orbit coupling. The learned potential PET-MAD-S 1.6 proposed starting structures, and gives none of the values. r²SCAN relaxed them with quicker settings: a 2×2×2 k-mesh, a smearing of 0.2 eV, coarser grids, larger cores for a host's late metals, and plane waves that fade out around 390 eV. r²SCAN's energies are single points at those structures, on a 6×6×5 mesh (interpolated from a coarser one) with that cutoff at 390 eV and a search for lower electronic and magnetic states, and are extrapolated from a smearing of 0.1 eV to none. PBEsol, RPBE and optB86b-vdW gave single points on the coarse mesh, with spin only where r²SCAN has moments and with those structures stretched to each one's own lattice, and take r²SCAN's correction for the mesh.", "definitions": "A solution energy is that of putting one guest atom in the crystal, and is positive where that costs energy. The guest comes from orthorhombic (α) Ga. A removed host atom goes to a reservoir at either of two limits. Each is where the host meets that pure element (hexagonal close-packed Ti; diamond-cubic Si) or, if that comes first, where the other element's vacancies cost nothing. Each method has its own limits, which are named as in r²SCAN. These are outer bounds, which ignore antisites, the host's other compounds and any that the guest would form. A relaxation volume is by how much the defect would swell the crystal at a fixed shape (which the bulk modulus also assumes), from the cell's pressure. The strain energy is roughly what that swelling would take off the solution energy, and hasn't been taken off. A route's highest saddle includes the making of any vacancy, and so is its activation energy in equilibrium, along its easiest direction. Routes and sites that aren't listed aren't compared, and may be lower.", "known_errors": "These solution energies haven't been checked against measurements. Interstitials' barriers in compounds haven't been checked against measurements. In compounds, activation energies were on average 51% off the measured ones, and 9 of 10 were too high. That misses our mark for the values. In tests, a final mesh 1.6 times as dense moved 9 solution energies by 0.03 eV on average (0.9% of their size, and 0.06 eV at most). Cells of twice the size moved 15 solution energies by 0.05 eV on average (1.4% of their size, and 0.19 eV at most). VASP in our DFT code's place moved 9 solution energies by 0.01 eV on average (0.3% of their size, and 0.03 eV at most).", "host": {"name": "TiSi", "structure": "FeB type", "space_group": "Pnma (62)", "r²SCAN lattice constants, Å": [6.507, 3.631, 4.99], "r²SCAN bulk modulus, GPa": 155, "supercell": "96 sites, at least 11.91 Å from their images", "formation energy, eV per atom": {"r²SCAN": -0.81, "PBEsol": -0.85, "RPBE": -0.74, "optB86b-vdW": -0.77}, "r²SCAN mean Bader charges, e": {"Ti": 1.26, "Si": -1.26}, "r²SCAN chemical potentials, in eV from the pure elements'": {"Ti-rich": {"Ti": 0.0, "Si": -1.61}, "Si-rich": {"Ti": -1.61, "Si": 0.0}}}, "sites": {"on the Ti site": {"solution energy, eV": {"against pure Ti": {"r²SCAN": 3.85, "PBEsol": 3.57, "RPBE": 3.5, "optB86b-vdW": 3.59}, "Ti-rich": {"r²SCAN": 3.85, "PBEsol": 3.57, "RPBE": 3.5, "optB86b-vdW": 3.59}, "Si-rich": {"r²SCAN": 2.24, "PBEsol": 1.86, "RPBE": 2.02, "optB86b-vdW": 2.04}}, "agreement": "r²SCAN, PBEsol, RPBE and optB86b-vdW put its value against pure Ti from 3.50 to 3.85 eV, a spread of 9% of r²SCAN's value.", "in r²SCAN": {"guest's nearest atoms' distances, Å": {"Si": [2.41, 2.58, 2.59, 2.73, 2.75, 2.89, 2.92], "Ti": [2.92, 2.94, 3.11, 3.13]}, "guest's Bader charge, e": 0.31, "guest's Bader volume, Å³": 14.4, "guest's moment, μB": 0.0, "relaxation volume, Å³": 2.8, "those distances in the perfect crystal, Å": {"Si": [2.56, 2.57, 2.57, 2.57, 2.57, 2.72, 2.76], "Ti": [3.19, 3.19, 3.23, 3.23, 3.23, 3.23]}, "guest's distance from the site, Å": 0.33, "largest move of a host atom, Å": 0.15, "strain energy of the fixed cell, eV": 0.0, "atoms around the guest (x y z from it, Å)": "Si -0.68 0.02 -2.31; Si -1.20 -1.82 1.39; Si -1.19 1.85 1.38; Si 2.04 -1.79 0.32; Si 2.03 1.82 0.32; Si 2.65 0.02 -1.14; Si -0.64 0.02 2.85; Ti -2.06 -1.79 -1.04; Ti -2.06 1.82 -1.04; Ti 1.18 -1.79 -2.25; Ti 1.18 1.82 -2.25; Ti -3.04 0.02 1.46; Ti 1.18 -1.81 2.73"}}, "on the Si site": {"solution energy, eV": {"against pure Si": {"r²SCAN": 0.53, "PBEsol": 0.66, "RPBE": 0.61, "optB86b-vdW": 0.58}, "Ti-rich": {"r²SCAN": -1.08, "PBEsol": -1.04, "RPBE": -0.87, "optB86b-vdW": -0.97}, "Si-rich": {"r²SCAN": 0.53, "PBEsol": 0.66, "RPBE": 0.61, "optB86b-vdW": 0.58}}, "agreement": "r²SCAN, PBEsol, RPBE and optB86b-vdW put its value against pure Si from 0.53 to 0.66 eV, a spread of 25% of r²SCAN's value.", "in r²SCAN": {"guest's nearest atoms' distances, Å": {"Si": [2.42, 2.42], "Ti": [2.58, 2.6, 2.6, 2.61, 2.61, 2.79, 2.82]}, "guest's Bader charge, e": -0.99, "guest's Bader volume, Å³": 18.1, "guest's moment, μB": 0.0, "relaxation volume, Å³": 3.0, "those distances in the perfect crystal, Å": {"Si": [2.39, 2.39], "Ti": [2.56, 2.57, 2.57, 2.57, 2.57, 2.72, 2.76]}, "guest's distance from the site, Å": 0.05, "largest move of a host atom, Å": 0.07, "strain energy of the fixed cell, eV": 0.0, "atoms around the guest (x y z from it, Å)": "Si -0.59 1.81 1.49; Si -0.59 -1.81 1.49; Ti 0.87 0.00 -2.42; Ti -1.47 1.85 -1.10; Ti -1.47 -1.85 -1.10; Ti 1.84 1.85 0.14; Ti 1.84 -1.85 0.14; Ti 0.84 0.00 2.66; Ti -2.44 0.00 1.43; Si 3.22 0.00 -1.00; Si -3.25 0.00 -0.99"}}, "added, as an interstitial": {"solution energy, eV": {"r²SCAN": 4.18, "PBEsol": 3.99, "RPBE": 3.96, "optB86b-vdW": 4.02}, "agreement": "r²SCAN, PBEsol, RPBE and optB86b-vdW put it from 3.96 to 4.18 eV, a spread of 5% of r²SCAN's value.", "in r²SCAN": {"form": "The guest is on a site of Si, 0.09 Å from its centre. An atom of Si (2.3 Å from the guest) lies off the sites, 2.33 Å from an atom of Ti.", "guest's nearest atoms' distances, Å": {"Si": [2.35, 2.43, 2.43], "Ti": [2.59, 2.59, 2.71, 2.71, 2.85, 2.86, 2.86]}, "guest's Bader charge, e": -0.64, "guest's Bader volume, Å³": 16.5, "guest's moment, μB": 0.0, "relaxation volume, Å³": 20.3, "atoms around the guest (x y z from it, Å)": "Si 1.19 0.00 -2.02; Si 0.66 -1.84 1.45; Si 0.66 1.84 1.45; Ti -1.82 -1.85 0.08; Ti -1.82 1.85 0.08; Ti -0.76 0.00 2.60; Ti -1.09 0.00 -2.49; Ti 2.50 0.00 1.38; Ti 1.60 -2.11 -1.09; Ti 1.60 2.11 -1.09; Si -3.25 0.00 -1.04", "strain energy of the fixed cell, eV": 0.14}}}, "compared": {"Ti-rich": {"lowest of these sites": {"r²SCAN": "Si site", "PBEsol": "Si site", "RPBE": "Si site", "optB86b-vdW": "Si site"}, "each route's highest saddle over the guest on its lowest site, eV": {"as an interstitial": {"r²SCAN": 7.23, "PBEsol": 7.03, "RPBE": 6.76, "optB86b-vdW": 6.89}, "by Si vacancies": {"r²SCAN": 4.21, "PBEsol": 4.2, "RPBE": 3.81, "optB86b-vdW": 4.06}}, "lowest of these routes": {"r²SCAN": "by Si vacancies", "PBEsol": "by Si vacancies", "RPBE": "by Si vacancies", "optB86b-vdW": "by Si vacancies"}}, "Si-rich": {"lowest of these sites": {"r²SCAN": "Si site", "PBEsol": "Si site", "RPBE": "Si site", "optB86b-vdW": "Si site"}, "each route's highest saddle over the guest on its lowest site, eV": {"as an interstitial": {"r²SCAN": 5.62, "PBEsol": 5.33, "RPBE": 5.28, "optB86b-vdW": 5.35}, "by Si vacancies": {"r²SCAN": 5.82, "PBEsol": 5.91, "RPBE": 5.29, "optB86b-vdW": 5.6}}, "lowest of these routes": {"r²SCAN": "as an interstitial", "PBEsol": "as an interstitial", "RPBE": "as an interstitial", "optB86b-vdW": "as an interstitial"}}}, "run_times": ["r²SCAN relaxation of the perfect supercell, in our DFT code (96 atoms): 67 s on 16 vCPUs (AMD EPYC).", "r²SCAN single points at the full cutoff, on the fine mesh with a search for lower electronic states, and on the coarse mesh, in our DFT code, 9 runs (96 to 97 atoms): 22 to 29 s each on one H100.", "single points in PBEsol, RPBE, optB86b-vdW, in our DFT code, 4 runs (96 to 97 atoms): 9 to 27 s each on one H100.", "relaxations of a reference crystal or molecule in each functional, in our DFT code, 8 runs (2 to 8 atoms): 5 to 217 s each on 8 vCPUs (AMD EPYC, Intel Xeon).", "a search for single sites' forms with the learned potential PET-MAD-S 1.6, which only proposes structures, 2 runs (96 atoms): 46 to 60 s each on 4 vCPUs (AMD EPYC).", "r²SCAN relaxations of one site, in our DFT code, 2 runs (96 atoms): 58 to 103 s each on 8 vCPUs (AMD EPYC 9755).", "a search for forms and paths with the learned potential PET-MAD-S 1.6, which only proposes structures (97 atoms): 1,226 s on 8 vCPUs (AMD EPYC).", "a stretch of the search for the lowest path, which is many r²SCAN relaxations and elastic bands, in our DFT code (97 atoms): 197 s on one H100."]}